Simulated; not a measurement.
{"formula": "Zr3Cu4Sn4", "space_group": "I-42m", "property": "orbital make-up of the electronic states", "method": {"name": "r²SCAN, with Löwdin's projections of the states", "program": "our DFT code", "known_error": "In our tests on 61 crystals, our DFT code and VASP agreed within 0.05 eV on a centre and 1 point on a share nine times in ten, but another choice of orbitals often changes a share by 10 to 60% of itself, and typically moves a centre by 0.1 eV, or by 0.3 for an early metal's d and 0.7 for a metal's p."}, "notes": ["Our DFT code projects the states on free atoms' orbitals, made orthogonal by Löwdin's method, and our own script averages over energy, so counts and shares are approximate.", "A shell's centre is the mean energy of the middle 80% of its filled states, over all its element's atoms, and its marks are the means around their 10% and 90% points. Its count includes its share of the bonds, so a formally empty shell has one too.", "Energies are from the Fermi level, and states are counted down to −12 eV, or −17 for Zr 4d, Sn 5s and Sn 5p. A shell may have gaps between its marks, so its centre is a mean and needn't be a level. Weight in a distant band can pull a mark far out, and the centre too.", "Densities of states are of both spins, and are converged to about 5%, except beside narrow peaks and in dips. Those at the Fermi level are averaged over about 0.1 eV, so beside a steep edge they take in its tail.", "The rest of the states lies in shells that aren't named, such as most elements' outer s, or in no orbital, as between the atoms. Most metals' empty p shells aren't projected on, so their neighbours' counts and shares take in part of that weight.", "These states are calculated without spin–orbit coupling, which would split Sn 5p."], "caution": "The crystal's structure or ground state is in some doubt; see the notes after the results.", "structure": {"cell": {"a": 6.153, "c": 12.29}, "sites": [["Zr", "2a", 0, 0, 0], ["Zr", "4d", 0, 0.5, 0.25], ["Cu", "8i", 0.2528, 0.2528, 0.3753], ["Sn", "4c", 0, 0.5, 0], ["Sn", "4e", 0, 0, 0.2593]], "relaxed_in": "r²SCAN", "starting_structure": "a calculated one from the Open Quantum Materials Database"}, "values": {"filled_shells": {"Zr 4d": {"electrons_per_atom": 3.2, "centre_eV": -2.24, "lower_mark_eV": -5.6, "upper_mark_eV": -0.5}, "Cu 3d": {"electrons_per_atom": 9.6, "centre_eV": -3.68, "lower_mark_eV": -4.3, "upper_mark_eV": -2.9}, "Sn 5s": {"electrons_per_atom": 1.4, "centre_eV": -7.63, "lower_mark_eV": -8.9, "upper_mark_eV": -3.5}, "Sn 5p": {"electrons_per_atom": 3.1, "centre_eV": -2.52, "lower_mark_eV": -4.8, "upper_mark_eV": -0.8}}, "states_at_the_fermi_level_per_eV_per_atom": 0.028, "mean_states_per_eV_per_atom_in_ranges_from_the_fermi_level": {"−1.5 to 0 eV": 0.58, "−0.3 to 0 eV": 0.12, "0 to 0.3 eV": 0.051, "0 to 1.5 eV": 0.4}, "shares_at_the_fermi_level_percent": {"Zr 4d": 53, "Sn 5p": 31, "Cu 3d": 8, "Sn 5s": 1, "the rest": 7}, "states_at_the_fermi_level_per_eV_per_atom_of_its_element": {"Zr 4d": 0.055, "Cu 3d": 0.006, "Sn 5s": 0.001, "Sn 5p": 0.024}}, "ground_state": {"method": "r²SCAN", "program": "our DFT code", "energy_above_hull_meV_per_atom": 39, "magnetic_order": "none"}, "notes_on_the_results": {"notes": ["Within 1.5 eV of the Fermi level the density of states, per eV and atom and averaged over about 0.1 eV, is highest (1.14) at the lower end of that range. Within 1.5 eV of the Fermi level it is lowest (0.024) at +0.05 eV.", "The remaining notes are on the crystal's structure and ground state.", "The ground state's bands, in r²SCAN, touch or overlap only slightly, and that functional can close a real gap."]}, "run_times": {"this_property": ["Our DFT code, r²SCAN single point with density of states (11 atoms, 7×7×7 k-mesh, 12×12×12 k-mesh for the density of states): 76 s on 16 vCPUs (Intel Xeon)."]}}